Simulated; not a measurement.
{"formula": "C6H10O2S", "space_group": "Pnma", "property": "effective masses", "method": {"name": "r²SCAN+rVV10 without spin–orbit coupling or phonons, as the bare bands' conductivity masses, averaged over each edge's carriers at 300 K", "program": "The DFT code and BoltzTraP2 26.3.1"}, "notes": ["A carrier's mass is the harmonic mean over directions.", "The distance to the next band is the least at one k-point, among the states within 0.1 eV of the edge.", "Coordinates of k are in the reciprocal axes of the conventional cell.", "The remaining notes are on the crystal's structure and ground state.", "In a crystal of molecules, the gap in r²SCAN+rVV10 was typically 35 to 45% narrower than by G₀W₀ in our tests."], "caution": "Some of these results are doubtful; see the notes after them.", "values": {"electron_mass_mₑ": 2.2, "electron_masses_by_direction_mₑ": {"along a": 1.1, "along c": 4.0, "along b": 5.2}, "electron_density_of_states_mass_mₑ": 2.9, "effective_density_of_conduction_states_at_300_K_per_cm3": 1.3e+20, "conduction_bottom_at": "Γ", "distance_to_the_next_conduction_band_eV": 0.16, "hole_mass_mₑ": 7.2, "hole_masses_by_direction_mₑ": {"along a": 4.3, "along c": 9.6, "along b": 12}, "hole_density_of_states_mass_mₑ": 9.4, "effective_density_of_valence_states_at_300_K_per_cm3": 7.2e+20, "valence_top_at": "near k = (0, 0, 0.33)", "distance_to_the_next_valence_band_eV": 0.0}, "structure": {"cell": {"a": 12.214, "b": 7.423, "c": 7.373}, "sites": [["C", "4c", 0.0641, 0.25, 0.0954], ["C", "4c", 0.0984, 0.25, 0.2935], ["C", "4c", 0.3576, 0.25, 0.9142], ["C", "4c", 0.4035, 0.25, 0.6157], ["C", "4c", 0.4396, 0.25, 0.4246], ["C", "4c", 0.4511, 0.25, 0.7798], ["H", "4c", 0.0376, 0.25, 0.6877], ["H", "4c", 0.1873, 0.25, 0.3072], ["H", "8d", 0.0668, 0.1311, 0.3637], ["H", "8d", 0.0982, 0.1319, 0.0267], ["H", "8d", 0.0957, 0.6325, 0.8555], ["H", "8d", 0.1528, 0.6286, 0.496], ["O", "8d", 0.2102, 0.0839, 0.6897], ["S", "4c", 0.2709, 0.25, 0.7148]], "relaxed_in": "r²SCAN+rVV10", "starting_structure": "a measured one from the Crystallography Open Database"}, "ground_state": {"method": "r²SCAN+rVV10", "program": "dft", "energy_above_hull_meV_per_atom": 211, "magnetic_order": "none"}, "notes_on_the_results": {"notes": ["The remaining notes are on the crystal's structure and ground state.", "Its volume ends 9% smaller than in the measured structure from which it began. The calculation leaves out thermal and zero-point expansion."], "on_the_method": {"known_error": "We have no test on crystals of molecules or on bands as narrow as its holes', whose masses depend strongly on the functional, and whose real carriers often hop as small polarons."}}, "run_times": {"this_property": ["r²SCAN+rVV10 single point with band energies, 7 runs (76 atoms, 18 k-points): from 8 s (bands at 2 k-points) to 68 s (bands at 320 k-points) on 16 vCPUs, summing to 4.0 min.", "BoltzTraP2, band interpolation and Boltzmann transport (76 atoms, 9 bands, 479 irreducible k-points): 9 s on 4 vCPUs (Intel Xeon).", "Together these used 64 vCPU-minutes."]}}